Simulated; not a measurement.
{"formula": "Ni3Pd", "space_group": "Pmm2", "property": "relaxed structure and formation energy", "method": {"name": "r²SCAN", "program": "dft", "known_error": "On magnetic metals in our tests, it missed measured formation enthalpies by 0.08 eV per atom and volumes by 2% on average. Its competing phases and elements may have used any of our builds. Put on one zero, their energies agreed within 0.13 meV per atom in nine of ten, but about one magnetic run in fifty ended in another state."}, "notes": ["A learned potential took the relaxation's first steps, and DFT finished it. No distortion of lower symmetry was looked for, except any that an order of spins or orbitals brings, so the crystal may be unstable against one.", "The hull is built from a list of measured and predicted phases of these elements, in the same method. Most of those were relaxed by a learned potential and then loosely by DFT, which in a few left the potential's cell as it was.", "In our tests the cohesive energies of 22 transition metals missed by 0.4 eV per atom on average, and a compound carries its elements' errors in proportion.", "The states at the Fermi level are averaged over about 0.1 eV.", "A label such as Ni1 counts that element's sites, in the structure's order.", "The formation energy is relative to ferromagnetic fcc Ni and fcc Pd (ferromagnetic in r²SCAN, unlike the real metal; the moments lower that metal by about 10 meV per Pd atom).", "r²SCAN can give a metal moments that are too large, or that the real one lacks, and can choose the wrong order."], "structure": {"cell": {"a": 2.589, "b": 4.175, "c": 4.392}, "sites": [["Ni", "1a", 0, 0, 0], ["Ni", "1b", 0, 0.5, 0.3301], ["Ni", "1c", 0.5, 0, 0.4869], ["Pd", "1d", 0.5, 0.5, 0.8315]], "relaxed_in": "r²SCAN", "before_relaxation": {"source": "a calculated one from the Alexandria database", "space_group": "Pmm2", "cell": {"a": 2.605, "b": 4.192, "c": 4.471}, "sites": [["Ni", "1a", 0, 0, 0], ["Ni", "1b", 0, 0.5, 0.3205], ["Ni", "1c", 0.5, 0, 0.476], ["Pd", "1d", 0.5, 0.5, 0.8198]]}}, "values": {"formation_energy_eV_per_atom": 0.103, "energy_above_hull_meV_per_atom": 110, "cohesive_energy_eV_per_atom": 4.41, "band_gap_eV": 0.0, "states_at_fermi_level_per_eV_per_atom": 1.3, "unenhanced_sommerfeld_coefficient_mJ_per_K2_per_mol_of_atoms": 3.06, "density_g_per_cm3": 9.88, "volume_Å3_per_atom": 11.87, "magnetic_order": "ferromagnetic", "kind_of_order_is_decided_in_this_method": true, "net_moment_μB_per_formula_unit": 2.68, "dimensions_of_bonding": 3, "is_polar": true, "nearest_neighbours_Å": {"Ni–Ni": 2.5, "Ni–Pd": 2.54}, "neighbours": {"Ni1": "8 Ni at 2.50 to 2.60 Å and 4 Pd at 2.57 Å [anticuboctahedron]", "Ni2": "8 Ni (2 at 2.54, 4 at 2.55 and 2 at 2.59 Å) and 4 Pd (2 at 2.54 and 2 at 2.55 Å) [anticuboctahedron]", "Ni3": "10 Ni at 2.50 to 2.60 Å and 2 Pd at 2.58 Å [anticuboctahedron]", "Pd": "10 Ni at 2.54 to 2.58 Å and 2 Pd at 2.59 Å [anticuboctahedron]"}, "lowest_mixture_of_other_formulas": [{"formula": "Ni", "share_of_atoms": 0.667}, {"formula": "NiPd3", "space_group": "P4/mmm", "share_of_atoms": 0.333, "formation_energy_eV_per_atom": -0.023, "structure_is_by_analogy": true}], "energy_above_that_mixture_meV_per_atom": 110}, "measured": ["Measured on Ni0.75Pd0.25 (alloy, Fm-3m): saturation moment per atom 0.59 μB."], "notes_on_the_results": {"notes": ["Another structure of this formula, one built by analogy with a form of Ni₃Pt, in space group Pm-3m, lies 66 meV per atom below the crystal. That structure has a formation energy of 0.037 eV per atom and 11.8 Å³ per atom, and is listed with 4 atoms in its primitive cell. On its own mesh of k-points, that structure's gap is zero in r²SCAN."]}, "run_times": {"relaxation_and_ground_state": ["The learned potential PET-OMat, first guess at the structure, which DFT may not use (4 atoms): 7 s on 4 vCPUs (Intel Xeon).", "r²SCAN single point, 21 runs: from 10 s (4 atoms, 648 k-points, light settings) to 78 s (8 atoms, 324 k-points, spin-polarised, light settings) on 4 vCPUs, summing to 9.3 min.", "r²SCAN single point, 4 runs (8 atoms, spin-polarised): from 19 s (936 k-points) to 29 s (360 k-points, light settings) on 16 vCPUs (AMD EPYC), summing to 89 s.", "r²SCAN relaxation, 7 runs (spin-polarised): from 13 s (4 atoms, 770 k-points, 5 steps) to 55 s (4 atoms, 4,356 k-points, 6 steps) on 16 vCPUs (AMD EPYC), summing to 3.4 min.", "r²SCAN single point with band energies (4 atoms, 4,356 k-points, bands at 714 k-points, spin-polarised): 37 s on 16 vCPUs (AMD EPYC).", "Together these used 2.1 vCPU-hours."]}}